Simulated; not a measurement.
{"formula": "CuGa0.625B0.375S2", "space_group": "I-42d", "property": "random alloy", "of": {"alloy": "CuGa1-xBxS2", "x": 0.375}, "method": {"name": "r²SCAN on a special quasirandom cell of 128 atoms, at 0 K and without the entropy of mixing; the gap is HSE06's without spin–orbit coupling, self-consistent on one k-point, plus what a dense mesh adds in the end members, and with degenerate band edges averaged", "program": "The DFT code, and icet 4.0 for the arrangement", "known_error": "In our tests on seven alloys with a gap and no moments, whose interaction parameters were between 0 and 0.25 eV, those lay 0.03 eV from measured or fitted values on average, usually above."}, "notes": ["The distances are means over each shared site's 4 nearest atoms."], "structure": {"cell": {"a": 5.189, "c": 9.987}, "sites": [["Cu", "4a", 0, 0, 0], [{"Ga": 0.625, "B": 0.375}, "4b", 0, 0, 0.5], ["S", "8d", 0.2699, 0.25, 0.125]], "relaxed_in": "r²SCAN", "starting_structure": "one between the relaxed CuGaS2 and CuBS2, both begun in the structure of CuGaS2, which is a measured one from the Crystallography Open Database"}, "values": {"band_gap_eV": null, "end_members_gaps_in_this_structure_eV": {"CuGaS2": 2.15, "CuBS2": 2.76}, "mixing_energy_meV_per_atom": 29.9, "interaction_parameter_eV_per_shared_site": 0.51, "formation_energy_eV_per_atom": -0.582, "density_g_per_cm3": 4.33, "volume_Å3_per_atom": 16.81, "volume_above_vegards_law_percent": 0.1, "mean_nearest_neighbour_distances_Å": {"Ga–S": 2.28, "B–S": 1.98}}, "ground_state": {"method": "r²SCAN", "program": "dft", "energy_above_hull_meV_per_atom": 30}, "notes_on_the_results": {"notes": ["Its gap in HSE06 has no value. Taken as they stand, this cell's levels give 2.74 eV, but that is 0.4 eV above the line between the end members' gaps, and so small a cell probably lacks the clusters that would narrow it.", "The structure is the supercell's average, in CuGaS2's symmetry, and the atoms lie up to 0.36 Å from its sites. A learned potential took the relaxation's first steps, and DFT finished it.", "The formation energy is relative to fcc Cu, α-Ga, α-rhombohedral B and orthorhombic S₈."]}, "run_times": {"this_property": ["r²SCAN single point, 2 runs (8 atoms): 7 s (75 k-points, spin-polarised) and 12 s (245 k-points) on 4 vCPUs.", "r²SCAN relaxation (8 atoms, 75 k-points, 4 steps): 6 s on 4 vCPUs (AMD EPYC 9R45).", "r²SCAN single point with band energies, 2 runs (8 atoms, 75 k-points): 4 s (bands at 3 k-points) and 11 s (bands at 61 k-points) on 4 vCPUs (AMD EPYC).", "The learned potential PET-MAD, first guess at the structure, which DFT may not use (8 atoms): 10 s on 4 vCPUs (AMD EPYC).", "r²SCAN single point, 5 runs (8 atoms): from 4 s to 9 s (both of those: 128 k-points) on 4 vCPUs (AMD EPYC), summing to 28 s.", "r²SCAN relaxation, 3 runs (8 atoms, 75 k-points): from 4 s (2 steps) to 6 s (6 steps) on 4 vCPUs (AMD EPYC), summing to 16 s.", "r²SCAN relaxation (128 atoms, 2×2×2 k-mesh, 4 steps): 66 s on 16 vCPUs (AMD EPYC).", "r²SCAN single point with band energies, 4 runs (8 atoms): from 3 s (75 k-points, bands at 3 k-points) to 4 s (75 k-points, bands at 61 k-points) on 4 vCPUs (AMD EPYC), summing to 13 s.", "r²SCAN single point with band energies (128 atoms, 1 k-point, bands at 1 k-point): 15 s on 16 vCPUs (AMD EPYC).", "The learned potential PET-MAD, relaxations of the shaken end members, with the choice of their supercell (128 atoms): 71 s on 4 vCPUs (AMD EPYC).", "HSE06 single point with band energies, 4 runs (8 atoms, bands at 2 k-points): from 6 s (75 k-points) to 33 s (5×5×5 k-mesh) on 16 vCPUs, summing to 57 s.", "icet and the learned potential PET-MAD, search for a special quasirandom structure, and its relaxation to start DFT from (128 atoms): 92 s on 4 vCPUs (AMD EPYC).", "r²SCAN+SOC single point with band energies, 2 runs (8 atoms, 16 k-points, bands at 2 k-points): 4 to 6 s each on 4 vCPUs (AMD EPYC).", "HSE06 single point with unfolded bands (128 atoms, 1 k-point, bands at 1 k-point): 13 min on 32 vCPUs (AMD EPYC).", "Together these used 8.0 vCPU-hours.", "Its runs, timed or not, include those on its pure end members."]}}